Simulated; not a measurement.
{"formula": "Sr2Sb2O2Se3", "space_group": "C2/m", "property": "point defect", "of": {"defect": "F on Se's site", "site": ["Se", "4i", 0.3686, 0, 0.2966]}, "method": {"name": "HSE06 supercell at one k-point, with the atoms held where r²SCAN left them after a search in PBEsol, and corrected for its size", "program": "VASP 6.6.1, with our DFT code for the band gap and the permittivities, our DFT code for the step to the valence-band top, and pydefect 0.10.1 for the correction", "known_error": "Twenty donors' levels were 0.13 eV from measured ones on average, but the eight deeper than 0.1 eV were 0.3 off and the worst 1.2. Any check of this hybrid's levels against measurement, here or in the notes, used r²SCAN's step from the supercell's highest filled level to the valence-band top. None was repeated with the hybrid's own step, which is used here. That step is calculated in our DFT code, and is taken to be the same in VASP."}, "notes": ["Only the nearest neighbours are listed, so longer bonds may be left out.", "The remaining notes are on the crystal's structure and ground state.", "A measured crystal that otherwise matches it is reported with a distortion to a lower symmetry, which the calculated one lacks."], "caution": "Some of these results are doubtful; see the notes after them.", "values": {"host_band_gap_eV": 1.16, "stable_charges": [1, -1], "transition_levels": [{"charges": "+1/-1", "above_valence_band_eV": 0.59, "below_conduction_band_eV": 0.58}]}, "structure": {"cell": {"a": 13.393, "b": 4.036, "c": 9.559, "beta": 123.41}, "sites": [["Sr", "4i", 0.1022, 0, 0.3938], ["Sb", "4i", 0.3082, 0, 0.8553], ["O", "4i", 0.3137, 0, 0.6547], ["Se", "2a", 0, 0, 0], ["Se", "4i", 0.3686, 0, 0.2966]], "relaxed_in": "r²SCAN", "starting_structure": "a measured one from the Crystallography Open Database"}, "ground_state": {"method": "r²SCAN", "program": "our DFT code", "energy_above_hull_meV_per_atom": 0, "magnetic_order": "none"}, "notes_on_the_results": {"notes": ["By its imaginary polar vibration the perfect crystal would distort at 0 K, and these numbers are for the undistorted form.", "Charges from +1 to −1 were calculated, in a supercell of 54 atoms whose images lie 10.1 Å apart. There, at one mean-value k-point, away from Γ, VASP relaxed twelve defect structures with PBEsol, and then, with r²SCAN, the best at each charge that the defect held. A relaxation stops, often at its first step in the second functional, once it is predicted to gain under 4 meV more in the first or 8 meV in the second, and that gain is counted. One that runs out of steps may have up to 50 meV left. The size correction (after Kumagai and Oba) uses a static permittivity taken as 9 to over 200 by axis. In our DFT code's perturbation theory with r²SCAN a polar vibration is imaginary, at 20i cm⁻¹, so the crystal has no static permittivity of its own, and that vibration is taken as real and very soft. Of two sites it is on the one that is lowest at a charge of +1, by 0.63 eV in PBEsol. Its other charges were started only there, and on another site its levels may differ.", "VASP then ran HSE06 on two of the defect's structures and on the perfect cell, with the atoms held. Those are the states that were stable in r²SCAN or might become so, and the hybrid hasn't tested any other charge. The valence-band top is the perfect cell's highest level, moved by HSE06's own step from its k-point to the true top, and the gap of 1.2 eV is HSE06's by our DFT code. These values leave out spin–orbit coupling, which narrows the ground state's gap by 0.06 eV. The step from the perfect cell's highest filled level to the valence-band top is 0.39 eV, by two HSE06 runs in our DFT code on r²SCAN's structures: the perfect supercell at its one k-point, and the crystal's own cell on a k-mesh. Having only one k-point shifts that level, usually downwards through the exact exchange, and counting the step from it cancels that error.", "As the Fermi level rises through the gap, the defect's charge goes from +1 to −1. (+1/−1) lies 0.59 eV above the valence-band top and 0.58 eV below the conduction-band bottom. It takes more than one electron at once (negative U), and there the charge 0 lies 0.57 eV higher by a hydrogen-like estimate.", "Counting from the valence-band top, the study from r²SCAN's energies, in the same gap, has (+1/−1) unsettled at 0.57 eV. That study's figures are by VASP.", "At a charge of +1, it has 2 Sr at 2.45 to 2.48 Å, 1 Sb at 2.52 Å and 1 O at 2.88 Å, where Se had 2 Sb at 2.83 Å, 4 Sr at 3.39 to 3.42 Å and 2 O at 3.39 Å (of which 2 Sr are now 4.05 to 4.23 Å away, 1 Sb is now 4.16 Å away and 1 O is now 4.19 Å away), and lies 1.4 Å off the site. At a charge of −1, it has 2 Sr at 2.43 Å, 1 Sb at 2.46 Å and 1 O at 2.92 Å, where Se had 2 Sb at 2.83 Å, 4 Sr at 3.39 to 3.42 Å and 2 O at 3.39 Å (of which 2 Sr are now 4.01 to 4.21 Å away, 1 Sb is now 3.93 Å away and 1 O is now 4.29 Å away), and lies 1.5 Å off the site.", "Not every starting structure settled in the search for a distortion that traps a hole at a charge of −1, so a lower state at a charge of 0 may have been missed.", "The remaining notes are on the crystal's structure and ground state.", "The crystal's relaxation began in space group P2_1/c with 18 atoms in the primitive cell, and ended within 0.03 Å of the higher symmetry of space group C2/m.", "Without spin–orbit coupling, a narrow gap in r²SCAN of a compound of Sb, Te, Hg or Tl can be too wide as well as too narrow."]}, "run_times": {"this_property": ["Our DFT code, r²SCAN single point (9 atoms, 48 k-points): 10 s on 4 vCPUs (Intel Xeon).", "Our DFT code, HSE06 single point with band energies (9 atoms, 81 k-points, bands at 6 k-points): 98 s on 16 vCPUs (AMD EPYC).", "Our DFT code, r²SCAN single point with band energies (9 atoms, 108 k-points, bands at 4 k-points): 15 s on 4 vCPUs (Intel Xeon).", "Our DFT code, r²SCAN DFPT Γ-point phonons, permittivity and Born charges with their ground state (9 atoms, 108 k-points, 375-point k-mesh for the density and further k-points of its own for the field's response): 1.9 min on 16 vCPUs (AMD EPYC).", "Our DFT code, r²SCAN DFPT Γ-point phonons with their ground state (9 atoms, 432 k-points): 68 s on 16 vCPUs (AMD EPYC).", "pydefect, finite-size charge corrections, 13 runs: 2 to 5 s each on 4 vCPUs, summing to 39 s.", "Our DFT code, HSE06 single point of the perfect supercell for the step to the valence-band top (54 atoms, 1 k-point): 41 s on 16 vCPUs (Intel Xeon).", "Our DFT code, HSE06 single point with band edges for the step to the valence-band top (9 atoms, 112 k-points): 82 s on 16 vCPUs (Intel Xeon).", "Its runs, timed or not, include those on the perfect crystal, and the semilocal search for the defect's structures."]}}